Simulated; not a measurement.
{"formula": "HfZrTiPd4As4", "space_group": "Pm", "property": "Seebeck coefficient against doping and temperature", "of": {"carriers": "electrons"}, "method": {"name": "Boltzmann equation at a constant relaxation time, on r²SCAN's bands with spin–orbit coupling", "program": "The DFT code and BoltzTraP2 26.3.1", "known_error": "In our tests on six undoped semimetals at 300 K, it had the wrong sign in four, and missed the measured coefficients by 9 to 177 μV/K. In later tests with the DFT code on ScAs and WSi₂, whose bands overlap by over 1 eV, it had the right signs, and missed their small coefficients by up to 7 μV/K. Our only test on a doped crystal whose bands overlap by over 0.1 eV in r²SCAN was Cu₃SbSe₄, which is really a semiconductor, and there it missed measured coefficients by up to 340 μV/K."}, "notes": ["BoltzTraP2 interpolated the bands from 730 k-points that symmetry leaves distinct, and misses further points near the edges by about 2 meV.", "Each mass is that of one parabolic band with as many electrons and the same conductivity or Seebeck coefficient. Those are of the electrons alone, and count the undoped crystal's own among them.", "The values without an axis are for grains of all orientations side by side. In so low a symmetry the axes are the conductivity's principal ones, which are found anew at each doping and temperature.", "While one sign of carrier conducts, the coefficient depends on how the relaxation time changes with energy, and not on its length. The second set of values has scattering in proportion to the density of states, which in doped crystals missed measurements by more, nearly always falling short, and sometimes had the wrong sign. Among undoped semimetals it had the measured sign in CoSi, NbP, NbAs, TaAs and ScAs, but on r²SCAN's bands not in Fe₂VAl.", "Doping only moves the Fermi level in the static crystal's bands, which is crude at 10²¹ per cm³. Phonon drag and polarons are left out, and whether the crystal can be so doped or so heated isn't calculated."], "caution": "Some of these results are doubtful; see the notes after them.", "values": {"net_doping_per_cm3": [1e+18, 1e+19, 1e+20, 1e+21], "seebeck_coefficient_microvolt_per_K": {"300 K": [5, 4, -5, -41], "600 K": [14, 13, 4, -47], "900 K": [24, 23, 17, -29]}, "seebeck_coefficient_with_scattering_by_density_of_states_microvolt_per_K": {"300 K": [14, 15, 18, 3], "600 K": [25, 25, 26, 25], "900 K": [33, 33, 34, 37]}, "seebeck_coefficient_by_axis_microvolt_per_K": {"best conducting": {"300 K": [13, 13, 9, -37], "600 K": [34, 33, 25, -31], "900 K": [49, 49, 44, -5]}, "second": {"300 K": [4, 2, -19, -34], "600 K": [7, 6, -8, -49], "900 K": [15, 15, 8, -37]}, "third": {"300 K": [-18, -18, -18, -61], "600 K": [-25, -25, -31, -72], "900 K": [-27, -28, -32, -63]}}, "conductivity_over_relaxation_time_1e18_per_ohm_m_s": {"300 K": [13, 13, 13, 21], "600 K": [16, 16, 16, 20], "900 K": [20, 20, 19, 21]}, "conductivity_over_relaxation_time_by_axis_1e18_per_ohm_m_s": {"best conducting": {"300 K": [20, 20, 19, 26], "600 K": [23, 23, 22, 24], "900 K": [28, 28, 27, 26]}, "second": {"300 K": [13, 13, 13, 23], "600 K": [17, 17, 17, 23], "900 K": [20, 20, 20, 23]}, "third": {"300 K": [6.3, 6.4, 6.6, 13], "600 K": [8.4, 8.4, 8.6, 13], "900 K": [10, 10, 11, 14]}}, "undoped_seebeck_coefficient_microvolt_per_K": {"300 K": 5, "600 K": 14, "900 K": 24}, "undoped_seebeck_coefficient_with_scattering_by_density_of_states_microvolt_per_K": {"300 K": 14, "600 K": 25, "900 K": 33}, "undoped_seebeck_coefficient_by_axis_microvolt_per_K": {"best conducting": {"300 K": 13, "600 K": 34, "900 K": 49}, "second": {"300 K": 4, "600 K": 8, "900 K": 16}, "third": {"300 K": -18, "600 K": -25, "900 K": -27}}, "undoped_conductivity_over_relaxation_time_1e18_per_ohm_m_s": {"300 K": 13, "600 K": 16, "900 K": 20}, "undoped_conductivity_over_relaxation_time_by_axis_1e18_per_ohm_m_s": {"best conducting": {"300 K": 20, "600 K": 23, "900 K": 28}, "second": {"300 K": 13, "600 K": 17, "900 K": 20}, "third": {"300 K": 6.3, "600 K": 8.4, "900 K": 10}}, "undoped_carriers_of_each_sign_per_cm3": {"300 K": 1.6e+20, "600 K": 2.6e+20, "900 K": 4.4e+20}, "fermi_level_above_the_conduction_band_bottom_eV": {"300 K": [0.09, 0.09, 0.11, 0.23], "600 K": [0.09, 0.09, 0.1, 0.21], "900 K": [0.08, 0.08, 0.09, 0.18]}, "conductivity_mass_in_electron_masses": {"300 K": [0.79, 0.8, 0.87, 1.4], "600 K": [1.1, 1.1, 1.2, 1.7], "900 K": [1.6, 1.6, 1.7, 2.1]}, "seebeck_mass_in_electron_masses": {"300 K": [1.0, 1.0, 1.1, 1.7], "600 K": [1.3, 1.3, 1.3, 1.5], "900 K": [1.4, 1.4, 1.4, 1.4]}, "highest_power_factor_over_relaxation_time_1e10_W_per_m_K2_s": {"300 K": 3.4, "600 K": 4.4, "900 K": 1.8}, "doping_at_that_power_factor_per_cm3": {"300 K": 1e+21, "600 K": 1e+21, "900 K": 1e+21}, "seebeck_coefficient_at_that_power_factor_microvolt_per_K": {"300 K": -41, "600 K": -47, "900 K": -29}, "overlap_of_these_bands_eV": 0.22}, "structure": {"cell": {"a": 6.504, "b": 3.872, "c": 7.668, "beta": 90.74}, "sites": [["Hf", "1a", 0, 0, 0], ["Zr", "1b", 0.0848, 0.5, 0.3807], ["Ti", "1b", 0.5811, 0.5, 0.5091], ["Pd", "1a", 0.3968, 0, 0.253], ["Pd", "1a", 0.9048, 0, 0.6326], ["Pd", "1b", 0.1773, 0.5, 0.7536], ["Pd", "1b", 0.6891, 0.5, 0.1215], ["As", "1a", 0.3235, 0, 0.5755], ["As", "1a", 0.7895, 0, 0.3206], ["As", "1b", 0.2882, 0.5, 0.0647], ["As", "1b", 0.7578, 0.5, 0.8056]], "relaxed_in": "r²SCAN", "starting_structure": "a calculated one from the Open Quantum Materials Database"}, "ground_state": {"method": "r²SCAN", "program": "dft", "energy_above_hull_meV_per_atom": 6, "magnetic_order": "none"}, "notes_on_the_results": {"notes": ["The undoped crystal's own electrons and holes change the coefficient by 10 μV/K or more up to 10²⁰ per cm³ at 300 K, up to 10²¹ at 600 K and up to 10²¹ at 900 K, and the second set's often at heavier doping and lower temperature too. Those values, of which some even have their sign reversed, hang on the overlap, and on giving electrons and holes the same relaxation time. r²SCAN can close a real gap. HSE06 gives these bands no gap.", "The bands have an overlap of 0.22 eV, against an overlap of 0.22 eV without spin–orbit coupling. A narrow gap or an overlap can change much with the method, and these results with it.", "Within 0.3 eV of their bottom, the conduction bands have minima at a point near k = (0.03, 0, −0.4) (2 valleys, in one spin–orbit branch) and at the zone-boundary point k = (0.5, 0, −0.5) (one valley, 0.10 eV higher). Here k is in the reciprocal axes of the conventional cell. Valleys with a barrier of under 15 meV between them count as one. Where the coupling parts the spins, a valley that is named for a point may lie beside it.", "If the real crystal has a gap, even HSE06 may leave it too narrow or closed, since the structure was relaxed without one, which can move the bonds that set it.", "The undoped values hang on the overlap, and the coefficient above all on the assumption that electrons and holes have the same relaxation time.", "The highest power factor is sought among the dopings of 10¹⁷ to 10²¹ per cm³ that give the coefficient the carriers' own sign, and leave the Fermi level within 0.5 eV of the overlap. At 300, 600 and 900 K it is still rising at one of those limits. At 300, 600 and 900 K its coefficient is under 100 μV/K in size, so the carriers' own conduction of heat would leave a poor thermoelectric."]}, "run_times": {"this_property": ["r²SCAN+SOC single point with band energies, 6 runs (11 atoms, 280 k-points): from 82 s (bands at 130 k-points) to 6.8 min (bands at 187 k-points) on 16 vCPUs, summing to 20 min.", "BoltzTraP2, band interpolation and Boltzmann transport (11 atoms, 20 bands, 730 irreducible k-points): 38 s on 4 vCPUs (Intel Xeon).", "BoltzTraP2, band interpolation and search for valleys (11 atoms, 20 bands, 730 irreducible k-points): 26 s on 4 vCPUs (Intel Xeon).", "Together these used 5.5 vCPU-hours."]}}